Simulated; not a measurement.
{"reaction": "SiMe3(NHtBu) → SiMe3 + NHtBu", "what": "Loss of NHtBu from (tert-butylamino)trimethylsilane as a radical, in the gas", "ligands": {"Me": "methyl", "NHtBu": "tert-butylamido"}, "about": "Each species is calculated as one uncharged molecule in vacuum, in its lowest form found, whatever its form in a real solid, liquid or vapour. Molecules are chosen to fill series, and some have never been made.", "series": ["Loss of NHtBu from MMe3(NHtBu) as a radical, in the gas", "Loss of X from SiMe3X as a radical, in the gas", "Loss of NHtBu from Si(NHtBu)Z3 as a radical, in the gas"], "method": {"program": "The DFT code, in Gaussian basis sets, with all electrons and scalar relativity (X2C).", "structures": "Shapes, conformers and spins were searched with the learned potential OrbMol-v2. The lowest few of each spin were then relaxed in PBE0-D3(BJ), which also gave the harmonic vibrations. That used x2c-TZVPPall on C and H, and the energies' basis on other atoms.", "energies": "Single points on those structures, each with a search for lower electronic states, in x2c-TZVPPall (quadruple zeta from K on) with added diffuse functions, and with no counterpoise correction. Open shells are unrestricted, and so is a singlet where that lowers it. Each species has the spin that is lowest in ωB97M-V, which is the main method. ωB97M(2) is a double hybrid.", "CCSD(T)": "On restricted Hartree–Fock orbitals, in x2c-TZVPPall, plus MP2's change on going to x2c-QZVPPall with added diffuse functions. Hf to Hg instead have cc-pwCVTZ-PP and cc-pwCVQZ-PP, with core potentials. The valence is correlated, with any shells just under it, and the rest is frozen. It isn't extrapolated to a complete basis.", "thermal_terms": "An ideal gas at 1 bar, of rigid rotors with PBE0-D3(BJ)'s unscaled harmonic vibrations. The entropy of modes under about 100 cm⁻¹ is damped by Grimme's formula. Only one conformer counts, so entropies and free energies of floppy molecules are rough. All the methods share these terms, and the spin–orbit shift.", "charges_and_bond_orders": "Intrinsic charges and spin populations come from the DFT code's own form of intrinsic atomic orbitals, and bond orders are Wiberg–Mayer indices in similar orbitals.", "spin_orbit_coupling": "Only degenerate radicals' first-order lowering is counted, from their PBE0 orbitals, or for a free atom from the DFT code's built-in PBE atom."}, "check_against_measurements": "This reaction counts as unchecked, as the check had too few cases like it. On 36 measured main-group bond enthalpies (nearly all to H, halogens or alkyls, and none of them to Ga or In), ωB97M-V is off by a mean of 10 kJ/mol (3.1%), and passes the marks that were set beforehand.", "check_of_the_search": "Of 139 random reactions that were searched again, with 2.5 times the effort and other random starts, 0 of 263 species and 2 of 32 saddles came out over 4 kJ/mol lower. The largest fall in a barrier was 41 kJ/mol (13%). The reaction enthalpies moved by a mean of 0.1 kJ/mol (0.04%). That leaves out 1 whose repeat hadn't ended.", "products_less_reactants": {"enthalpy_at_298_K_kJ_per_mol": {"ωB97M-V": 433.3, "PBE0-D3(BJ)": 403.5, "r²SCAN-D4": 391.5, "ωB97M(2)": 431.6, "CCSD(T)": 425.9}, "agreement": "The 5 values agree on its sign. They span 42 kJ/mol, or 10% of ωB97M-V's.", "its_parts_kJ_per_mol": {"ωB97M-V electronic energy": 446.5, "spin–orbit shift": 0.0, "PBE0-D3(BJ) zero-point energy": -15.5, "heating to 298 K": 2.3}, "PBE0-D3(BJ)_entropy_at_298_K_J_per_mol_K": 191, "ωB97M-V_Gibbs_energy_at_1_bar_kJ_per_mol": {"298 K": 376, "500 K": 336, "700 K": 296}, "D3(BJ)_dispersion's_part_of_PBE0's_value_kJ_per_mol": 19.0}, "the_broken_bond_in_PBE0-D3(BJ)": {"ligand": "NHtBu", "distances_Å": {"Si–N": 1.73}, "bond_order": 0.88, "relaxed_force_constant_N_per_m": 387, "ligand's_intrinsic_charge_e": -0.35, "ligand's_Bader_charge_e": -0.79, "electronic_energy_to_part_the_unrelaxed_fragments_kJ_per_mol": 423, "their_relaxation_afterwards_kJ_per_mol": {"the rest": -1, "the ligand": -6}}, "ceilings_on_the_rate": {"method": "A rough ceiling, as no path was searched: the equilibrium constant, times the rate at which the two products would rejoin if every collision of hard spheres 5 Å across did so, and at most kT/h. A barrier to rejoining, a change of spin or the need to line up makes the real rate lower, perhaps by powers of ten. It's the forward rate alone, in the high-pressure limit, so a small molecule at a reactor's pressure can be far slower, and a surface far faster. The rates aren't checked against measurements, and an error of 10 kJ/mol changes one 8-fold at 300 °C. The methods share their entropies, whose error can be tenfold too, and isn't in the spread.", "200 °C": {"log10_of_the_rate_per_s": {"ωB97M-V": -27.9, "PBE0-D3(BJ)": -24.6, "r²SCAN-D4": -23.3, "ωB97M(2)": -27.7, "CCSD(T)": -27.1}, "spread_across_methods_in_powers_of_ten": 4.6, "in_ωB97M-V": {"set_by": "the products' parting", "ΔH_kJ_per_mol": 432, "log10_of_the_prefactor_of_exp(−ΔH/RT)_per_s": 19.8}}, "300 °C": {"log10_of_the_rate_per_s": {"ωB97M-V": -19.5, "PBE0-D3(BJ)": -16.8, "r²SCAN-D4": -15.7, "ωB97M(2)": -19.4, "CCSD(T)": -18.9}, "spread_across_methods_in_powers_of_ten": 3.8, "in_ωB97M-V": {"set_by": "the products' parting", "ΔH_kJ_per_mol": 431, "log10_of_the_prefactor_of_exp(−ΔH/RT)_per_s": 19.7}}, "400 °C": {"log10_of_the_rate_per_s": {"ωB97M-V": -13.7, "PBE0-D3(BJ)": -11.4, "r²SCAN-D4": -10.4, "ωB97M(2)": -13.5, "CCSD(T)": -13.1}, "spread_across_methods_in_powers_of_ten": 3.2, "in_ωB97M-V": {"set_by": "the products' parting", "ΔH_kJ_per_mol": 430, "log10_of_the_prefactor_of_exp(−ΔH/RT)_per_s": 19.7}}}, "species": [{"species": "SiMe3(NHtBu)", "name": "(tert-butylamino)trimethylsilane", "formula": "C7H19NSi", "spin": "singlet", "starts_relaxed": {"by the learned potential": 32, "by DFT, until clearly higher": 1}, "in_PBE0-D3(BJ)": {"bonds_to_the_centre": [{"ligand": "Me", "count": 3, "distances_Å": {"Si–C": 1.879}, "bond_order": 0.84, "relaxed_force_constant_N_per_m": 275, "ligand's_intrinsic_charge_e": -0.32}, {"ligand": "NHtBu", "count": 1, "distances_Å": {"Si–N": 1.73}, "bond_order": 0.88, "relaxed_force_constant_N_per_m": 387, "ligand's_intrinsic_charge_e": -0.35}], "angles_degrees": {"C–Si–C": [108, 109], "C–Si–N": [104, 112, 114]}, "centre's_charge_e": {"intrinsic": 1.28, "Bader": 2.94}, "dipole_moment_D": 0.52, "highest_filled_level_eV": -6.37, "orbital_gap_eV": 6.09, "zero_point_energy_kJ_per_mol": 654.9, "entropy_at_298_K_J_per_mol_K": 477, "strongest_harmonic_infrared_bands_[cm⁻¹,km/mol]": [[853, 178], [885, 140], [1047, 92], [1270, 177], [3132, 116]], "atoms_Å": "Si 0.000 0.000 0.000; C 1.257 -1.305 0.495; H 2.166 -0.846 0.890; H 1.535 -1.914 -0.370; H 0.867 -1.984 1.258; C -1.480 -0.880 -0.739; H -1.180 -1.431 -1.635; H -2.253 -0.164 -1.025; H -1.924 -1.597 -0.047; C 0.757 1.122 -1.294; H 1.651 1.623 -0.915; H 1.050 0.548 -2.176; H 0.048 1.887 -1.616; C 0.344 0.579 3.569; C -0.866 0.791 2.656; C -1.744 -0.453 2.683; C -1.674 1.983 3.159; N -0.447 1.067 1.287; H 0.935 -0.274 3.232; H 0.037 0.399 4.603; H 0.989 1.461 3.557; H -2.081 -0.653 3.701; H -1.198 -1.333 2.338; H -2.621 -0.320 2.047; H -2.003 1.830 4.189; H -2.551 2.140 2.529; H -1.069 2.895 3.134; H -0.052 1.992 1.202"}}, {"species": "SiMe3", "name": "trimethylsilicon", "formula": "C3H9Si", "spin": "doublet", "⟨S²⟩_in_ωB97M-V": 0.751, "starts_relaxed": {"by the learned potential": 16, "by DFT, until clearly higher": 1}, "in_PBE0-D3(BJ)": {"bonds_to_the_centre": [{"ligand": "Me", "count": 3, "distances_Å": {"Si–C": 1.879}, "bond_order": 0.93, "relaxed_force_constant_N_per_m": 273, "ligand's_intrinsic_charge_e": -0.28}], "angles_degrees": {"C–Si–C": [110]}, "centre's_charge_e": {"intrinsic": 0.85, "Bader": 2.1}, "centre's_intrinsic_spin_population": 0.89, "dipole_moment_D": 0.73, "highest_filled_level_eV": -5.2, "orbital_gap_eV": 3.71, "zero_point_energy_kJ_per_mol": 287.4, "entropy_at_298_K_J_per_mol_K": 337, "strongest_harmonic_infrared_bands_[cm⁻¹,km/mol]": [[725, 30], [860, 192], [1261, 46], [3029, 30], [3112, 22]], "atoms_Å": "Si 0.000 0.000 0.000; C 0.054 0.152 1.872; H -0.564 -0.611 2.349; H 1.072 0.048 2.250; H -0.323 1.133 2.182; C 1.090 1.308 -0.794; H 0.731 2.309 -0.529; H 1.080 1.225 -1.882; H 2.124 1.222 -0.457; C -1.767 0.159 -0.618; H -2.412 -0.603 -0.177; H -2.173 1.140 -0.350; H -1.819 0.059 -1.704"}}, {"species": "NHtBu", "name": "tert-butylaminyl radical", "formula": "C4H10N", "smiles": "CC(C)(C)[NH]", "spin": "doublet", "⟨S²⟩_in_ωB97M-V": 0.754}], "run_times": ["search over shapes, conformers and spins, with the learned potential OrbMol-v2, 3 runs (13 to 28 atoms): 18 to 116 s each on 4 vCPUs (AMD EPYC).", "PBE0-D3(BJ) relaxations and vibrations, in the DFT code (28 atoms): 152 s on 8 vCPUs (AMD EPYC).", "single points in four functionals, with PBE0's charges and bond orders, in the DFT code (28 atoms): 191 s on 8 vCPUs (AMD EPYC).", "PBE0-D3(BJ) relaxations and vibrations, in the DFT code, 2 runs (13 to 15 atoms): 30 to 48 s each on 4 vCPUs (AMD EPYC).", "single points in four functionals, with PBE0's charges and bond orders, in the DFT code, 2 runs (13 to 15 atoms): 47 to 65 s each on 4 vCPUs (AMD EPYC).", "CCSD(T) in a triple-zeta basis, and MP2 in a quadruple-zeta one, in the DFT code (28 atoms): 26 s on one H200.", "CCSD(T) in a triple-zeta basis, and MP2 in a quadruple-zeta one, in the DFT code, 2 runs (13 to 15 atoms): 43 to 133 s each on 16 vCPUs (AMD EPYC).", "PBE0-D3(BJ) single points of the two unrelaxed fragments, in the DFT code (15 atoms): 8 s on 8 vCPUs (AMD EPYC)."]}